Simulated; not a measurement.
{"formula": "Ca2TeS", "space_group": "P6_3/mmc", "property": "relaxed structure and formation energy", "method": {"name": "r²SCAN+rVV10", "program": "dft"}, "notes": ["A learned potential took the relaxation's first steps, and DFT finished it. No distortion of lower symmetry was looked for, except any that an order of spins or orbitals brings, so the crystal may be unstable against one.", "The values with spin–orbit coupling rest on a further run, with no atom moved. All the others leave it out.", "The hull is built from a list of measured and predicted phases of these elements, in the same method. Most of those were relaxed by a learned potential and then loosely by DFT, which in a few left the potential's cell as it was.", "The formation energy is relative to fcc Ca, trigonal Te and orthorhombic S₈.", "Our list of phases has no other structure of this formula, so none was compared.", "The gap in r²SCAN+rVV10 is typically 20 to 30% too narrow, by our tests.", "With spin–orbit coupling a gap in r²SCAN+rVV10 is usually too narrow, so it needn't be nearer the real one than the gap without."], "values": {"formation_energy_eV_per_atom": -2.144, "energy_above_hull_meV_per_atom": 62, "cohesive_energy_eV_per_atom": 4.65, "band_gap_eV": 1.66, "gap_is_direct": false, "least_direct_gap_eV": 2.58, "density_g_per_cm3": 3.66, "volume_Å3_per_atom": 27.22, "magnetic_order": "none", "formation_energy_with_spin_orbit_eV_per_atom": -2.139, "band_gap_with_spin_orbit_eV": 1.41, "least_direct_gap_with_spin_orbit_eV": 2.52, "dimensions_of_bonding": 3, "is_polar": false, "nearest_neighbours_Å": {"Ca–S": 2.9, "Ca–Te": 3.13}, "neighbours": {"Ca": "3 S at 2.90 Å and 3 Te at 3.13 Å [CaS₃Te₃ octahedron, angles 85 to 93°]", "Te": "6 Ca at 3.13 Å", "S": "6 Ca at 2.90 Å"}, "shortest_distances_of_other_pairs_Å": {"Ca–Ca": 3.91}, "lowest_mixture_of_other_formulas": [{"formula": "CaS", "space_group": "Fm-3m", "share_of_atoms": 0.5, "formation_energy_eV_per_atom": -2.485, "structure_is_from": "the Materials Project"}, {"formula": "CaTe", "space_group": "Fm-3m", "share_of_atoms": 0.5, "formation_energy_eV_per_atom": -1.927, "structure_is_from": "the Materials Project"}], "energy_above_that_mixture_meV_per_atom": 62}, "structure": {"cell": {"a": 4.222, "c": 14.106}, "sites": [["Ca", "4f", "1/3", "2/3", 0.6113], ["Te", "2c", "1/3", "2/3", 0.25], ["S", "2a", 0, 0, 0]], "relaxed_in": "r²SCAN+rVV10", "before_relaxation": {"source": "a calculated one from the Alexandria database", "space_group": "P6_3/mmc", "cell": {"a": 4.254, "c": 14.223}, "sites": [["Ca", "4f", "1/3", "2/3", 0.6112], ["Te", "2c", "1/3", "2/3", 0.25], ["S", "2a", 0, 0, 0]]}}, "notes_on_the_results": {"notes": ["Through its 3 Te and 3 S, Ca shares a face with 1 Ca, edges with 9 Ca, and corners with 9 Ca (Ca–Te/S–Ca 134 to 180°).", "No moments survive from a start with parallel spins.", "The band gap is indirect, from Γ to M. The least direct gap lies at M."], "on_the_method": {"known_error": "On compounds with a large volume per atom in our tests, it missed measured formation enthalpies by 0.06 eV per atom and volumes by 1.7% on average. Its competing phases and elements may have used any of our builds. Put on one zero, their energies agreed within 0.13 meV per atom in nine of ten, but about one magnetic run in fifty ended in another state."}}, "run_times": {"relaxation_and_ground_state": ["The learned potential PET-MAD, first guess at the structure, which DFT may not use (8 atoms): 11 s on 4 vCPUs (Intel Xeon).", "r²SCAN+rVV10 single point, 3 runs (8 atoms): from 7 s (54 k-points, spin-polarised) to 7 s (50 k-points) on 4 vCPUs (AMD EPYC), summing to 21 s.", "r²SCAN+rVV10 relaxation (8 atoms, 54 k-points, 5 steps): 9 s on 4 vCPUs (AMD EPYC).", "r²SCAN+rVV10 single point with band energies, 2 runs (8 atoms, 72 k-points): 11 s (bands at 8 k-points) and 12 s (bands at 47 k-points) on 4 vCPUs (AMD EPYC).", "r²SCAN+rVV10+SOC single point with band energies, 2 runs (8 atoms, 50 k-points): 6 s (bands at 9 k-points) and 6 s (with a search for the band edges over many further k-points) on 16 vCPUs (AMD EPYC).", "Together these used 7.5 vCPU-minutes."]}}